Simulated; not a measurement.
{"formula": "Rb4V3F10", "space_group": "I4/mmm", "property": "electric field gradients and quadrupole couplings", "method": {"name": "r²SCAN+U (U = 1 eV on V)", "program": "dft", "known_error": "In our tests on 74 crystals, none a known magnet or with a U, 83 quadrupole couplings lay typically 10% from the measured ones, but small ones can be far off, and in four salts with nearly degenerate d orbitals Fe's Mössbauer splittings were mostly 1.6 to 3 times too large."}, "notes": ["The gradients are for atoms at rest. Vzz is the tensor's principal value of largest size. A coupling is the size of eQVzz/h, for the isotope's tabulated quadrupole moment Q (Stone, IAEA, INDC(NDS)-0833, 2021). A site's number counts its element's sites in the structure's order.", "The gradients are those of the magnetic state, whose order, uneven filling of the orbitals or slight distortion can give a site a gradient or an asymmetry that the structure's symmetry forbids. Where it makes a site's atoms differ, the largest is given. An NQR line leaves out the hyperfine field of that order, which would split it.", "The remaining notes are on the crystal's structure and ground state.", "In our tests on five chlorides and bromides, the gap in r²SCAN with a U was up to 1.5 eV too narrow. We have tested no fluoride, whose gap may be several eV too narrow.", "r²SCAN+U can choose the wrong magnetic order, or give one to a crystal that really has none."], "values": {"sites": {"Rb1": {"Vzz_1e21_V_per_m2": -1.13, "asymmetry": 0.0, "isotope": "87Rb", "quadrupole_coupling_size_MHz": 3.66, "highest_NQR_line_MHz": 1.83}, "Rb2": {"Vzz_1e21_V_per_m2": 0.23, "asymmetry": 0.0, "isotope": "87Rb", "quadrupole_coupling_size_MHz": 0.748, "highest_NQR_line_MHz": 0.374}, "V1": {"Vzz_1e21_V_per_m2": 0.0}, "V2": {"Vzz_1e21_V_per_m2": -0.76, "asymmetry": 0.0, "Vzz_axis": "along c (towards a neighbouring F)", "isotope": "51V", "quadrupole_coupling_size_MHz": 0.956, "highest_NQR_line_MHz": 0.205}, "F1": {"Vzz_1e21_V_per_m2": 7.48, "asymmetry": 0.0}, "F2": {"Vzz_1e21_V_per_m2": 7.4, "asymmetry": 0.0}, "F3": {"Vzz_1e21_V_per_m2": 3.85, "asymmetry": 0.0}, "F4": {"Vzz_1e21_V_per_m2": 7.32, "asymmetry": 0.02}}}, "structure": {"cell": {"a": 4.185, "c": 30.558}, "sites": [["Rb", "4e", 0, 0, 0.2969], ["Rb", "4e", 0, 0, 0.4317], ["V", "2a", 0, 0, 0], ["V", "4e", 0, 0, 0.1375], ["F", "4c", 0, 0.5, 0], ["F", "4e", 0, 0, 0.0686], ["F", "4e", 0, 0, 0.2054], ["F", "8g", 0, 0.5, 0.1371]], "relaxed_in": "r²SCAN+U (U = 1 eV on V)", "starting_structure": "a calculated one from the Alexandria database"}, "ground_state": {"method": "r²SCAN+U", "program": "dft", "energy_above_hull_meV_per_atom": 0, "magnetic_order": "antiferromagnetic"}, "notes_on_the_results": {"notes": ["By Löwdin's projections, V2's d orbitals hold 3.51 electrons, and dxy + dx²−y² − (dxz + dyz)/2 − dz² is −0.01, with z along the axis of Vzz. These counts move charge from anions to cations, so they compare only between sites with like neighbours, and to about 0.03 electron. A positive imbalance makes Vzz more positive, but uneven p orbitals, which aren't counted, often outweigh it.", "At V1, Vzz is under 0.005 in size, and is counted as zero."]}, "run_times": {"this_property": ["r²SCAN+U single point with electric field gradients (34 atoms, 80 k-points, spin-polarised): 88 s on 16 vCPUs (Intel Xeon).", "r²SCAN+U single point (34 atoms, 80 k-points, spin-polarised): 1.9 min on 16 vCPUs (Intel Xeon).", "Together these used 53 vCPU-minutes."]}}